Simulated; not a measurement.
{"formula": "TlErP2Se6", "space_group": "P2_1", "property": "phonon spectrum", "method": {"name": "harmonic phonons by finite displacements in r²SCAN+rVV10", "program": "Our DFT code for the forces and phonopy 4.13 for the dynamical matrices, with our own scripts for the force constants, their interpolation and the sums", "known_error": "In our tests of r²SCAN on insulators without moments, the highest optical frequency at Γ, without any longitudinal shift, was typically 1.3% from the measured one (91 crystals) and the entropy at 298 K 1.2% (62), with nine in ten within about 6 and 4%, but one soft polar mode was 30% too low. Those tests had phonopy's usual interpolation, and not this one, which hasn't been tested against measurement. It's least sure for the softest sound waves, which it can make too stiff or too soft, and so for the displacements, above all in layers, chains or molecules."}, "notes": ["The force constants are from frozen waves at 8 distinct wavevectors, on a superlattice that is at least 13 Å across.", "The LO–TO splitting is from Born charges and ε∞ found by perturbation theory in our DFT code with r²SCAN.", "The optical frequencies at Γ are without the shift of the longitudinal modes.", "The sums over the modes are given whether or not the crystal survives to each temperature, and leave out anharmonicity and thermal expansion.", "The sums also lack the part of the 4f electrons that are held in the core.", "An instability between the calculated wavevectors could be missed, as could a weak one to a uniform strain.", "The Debye temperature is that of a Debye spectrum with the same mean frequency, and can lie far from the usual one, which rests on the sound waves.", "Wavevectors q are in the reciprocal axes of the conventional cell.", "The vibrations are calculated without spin–orbit coupling, which can shift them with such heavy atoms.", "Our tests of these vibrations against measurement had no crystal with a partly filled 4f shell in the core.", "The remaining notes are on the crystal's structure and ground state.", "Er is calculated as trivalent, with its 4f electrons held in the core, so their moment and levels are left out. Its PAW file is pslibrary's, regenerated with an added f projector that was set by agreement with VASP.", "The gap in r²SCAN+rVV10 is typically 20 to 30% too narrow, by our tests.", "The ground state's values with spin–orbit coupling are our DFT code's without it, plus the changes that VASP finds in r²SCAN, since our DFT code can't add it with our PAW files that hold 4f electrons in the core."], "structure": {"cell": {"a": 6.729, "b": 7.481, "c": 10.188, "beta": 90.87}, "sites": [["Tl", "2a", 0.1787, 0, 0.491], ["Er", "2a", 0.2853, 0.776, 0.9981], ["P", "2a", 0.186, 0.2858, 0.8233], ["P", "2a", 0.3142, 0.5068, 0.7028], ["Se", "2a", 0.094, 0.6905, 0.2587], ["Se", "2a", 0.1011, 0.7204, 0.7315], ["Se", "2a", 0.1248, 0.4136, 0.0157], ["Se", "2a", 0.354, 0.4113, 0.5077], ["Se", "2a", 0.4261, 0.084, 0.8309], ["Se", "2a", 0.4262, 0.0868, 0.171]], "relaxed_in": "r²SCAN+rVV10", "starting_structure": "a calculated one from the Materials Project"}, "values": {"has_imaginary_modes": false, "highest_frequency_cm-1": 509, "optical_frequencies_at_gamma_cm-1": [34, 35, 37, 42, 44, 51, 64, 65, 67, 68, 72, 75, 77, 81, 86, 87, 90, 92, 98, 98, 100, 103, 106, 111, 112, 116, 118, 123, 124, 128, 134, 139, 143, 148, 151, 153, 156, 160, 164, 168, 168, 182, 186, 220, 222, 293, 294, 426, 429, 434, 438, 449, 453, 473, 477, 501, 506], "highest_longitudinal_frequency_at_gamma_cm-1": 509, "frequencies_at_zone_boundary_cm-1": {"q = (0, 0, 1/2)": [18, 25, 29, 29, 32, 38, 42, 44, 47, 61, 63, 67, 70, 72, 75, 78, 79, 88, 89, 91, 92, 98, 99, 101, 104, 104, 112, 114, 117, 118, 123, 125, 128, 136, 138, 144, 148, 151, 155, 157, 162, 165, 168, 169, 184, 185, 221, 222, 293, 296, 426, 429, 436, 440, 450, 452, 474, 477, 506, 509], "q = (0, 1/2, 1/2)": [27, 27, 32, 32, 36, 36, 49, 49, 54, 54, 62, 62, 68, 68, 79, 79, 86, 86, 89, 89, 96, 96, 99, 99, 107, 107, 109, 109, 118, 118, 121, 121, 132, 132, 140, 140, 151, 151, 156, 156, 159, 159, 167, 167, 184, 184, 223, 223, 294, 294, 428, 428, 440, 440, 449, 449, 479, 479, 506, 506], "q = (1/2, 0, 1/2)": [28, 34, 36, 38, 38, 44, 47, 50, 56, 56, 61, 64, 70, 74, 80, 81, 83, 84, 89, 92, 94, 95, 100, 102, 107, 108, 111, 112, 116, 120, 124, 128, 133, 134, 142, 147, 149, 151, 152, 155, 161, 164, 168, 168, 182, 184, 220, 221, 291, 298, 426, 430, 434, 436, 454, 458, 475, 479, 499, 502], "q = (1/2, 1/2, 0)": [30, 30, 37, 37, 42, 42, 50, 50, 58, 58, 63, 63, 70, 70, 78, 78, 85, 85, 89, 89, 97, 97, 103, 103, 106, 106, 112, 112, 120, 120, 125, 125, 133, 133, 143, 143, 152, 152, 155, 155, 160, 160, 168, 168, 182, 182, 221, 221, 294, 294, 430, 430, 436, 436, 454, 454, 480, 480, 502, 502], "q = (0, 1/2, 0)": [30, 30, 33, 33, 39, 39, 47, 47, 53, 53, 60, 60, 68, 68, 78, 78, 84, 84, 90, 90, 95, 95, 101, 101, 107, 107, 110, 110, 117, 117, 122, 122, 133, 133, 139, 139, 150, 150, 156, 156, 160, 160, 167, 167, 184, 184, 223, 223, 294, 294, 428, 428, 440, 440, 449, 449, 479, 479, 505, 505], "q = (1/2, 1/2, 1/2)": [31, 31, 36, 36, 40, 40, 50, 50, 60, 60, 65, 65, 66, 66, 80, 80, 83, 83, 89, 89, 97, 97, 104, 104, 105, 105, 112, 112, 120, 120, 125, 125, 133, 133, 143, 143, 152, 152, 154, 154, 160, 160, 167, 167, 182, 182, 221, 221, 294, 294, 430, 430, 436, 436, 453, 453, 480, 480, 502, 502], "q = (1/2, 0, 0)": [32, 33, 36, 39, 39, 40, 45, 51, 57, 59, 62, 66, 67, 74, 79, 80, 84, 85, 89, 91, 93, 95, 99, 100, 103, 110, 111, 112, 117, 123, 125, 128, 132, 134, 142, 148, 150, 150, 152, 155, 161, 163, 169, 170, 181, 185, 220, 221, 294, 295, 427, 432, 432, 436, 453, 459, 474, 481, 497, 504]}, "dispersion_cm-1": {"(ζ, 0, 0)": {"ζ = 0": [0, 0, 0, 34, 36, 37, 42, 44, 52, 64, 67, 68, 69, 72, 75, 77, 86, 86, 87, 91, 92, 98, 98, 100, 105, 106, 111, 114, 116, 118, 123, 124, 128, 135, 139, 147, 148, 151, 153, 156, 160, 165, 168, 170, 185, 186, 221, 223, 293, 295, 429, 432, 434, 439, 451, 453, 473, 480, 501, 506], "ζ = 1/4*": [20, 22, 32, 36, 38, 41, 45, 47, 50, 62, 64, 65, 71, 74, 79, 80, 82, 85, 90, 91, 93, 95, 99, 100, 101, 107, 111, 114, 118, 120, 124, 128, 128, 134, 140, 147, 148, 151, 153, 155, 160, 164, 168, 169, 183, 185, 220, 222, 294, 295, 428, 432, 434, 437, 452, 456, 474, 481, 499, 505], "ζ = 1/2": [32, 33, 36, 39, 39, 40, 45, 51, 57, 59, 62, 66, 67, 74, 79, 80, 84, 85, 89, 91, 93, 95, 99, 100, 103, 110, 111, 112, 117, 123, 125, 128, 132, 134, 142, 148, 150, 150, 152, 155, 161, 163, 169, 170, 181, 185, 220, 221, 294, 295, 427, 432, 432, 436, 453, 459, 474, 481, 497, 504]}, "(0, ζ, 0)": {"ζ = 0": [0, 0, 0, 34, 35, 37, 43, 44, 51, 65, 65, 67, 68, 72, 75, 77, 81, 87, 90, 90, 94, 98, 99, 100, 103, 106, 112, 115, 116, 120, 123, 124, 128, 134, 140, 143, 148, 152, 153, 156, 160, 164, 168, 168, 182, 190, 220, 223, 294, 296, 426, 430, 436, 438, 449, 453, 473, 477, 501, 509], "ζ = 1/4*": [20, 21, 28, 34, 37, 38, 42, 46, 49, 61, 64, 64, 69, 70, 77, 77, 81, 86, 89, 91, 95, 96, 100, 102, 104, 105, 108, 112, 119, 119, 122, 124, 131, 133, 139, 142, 148, 153, 153, 157, 159, 163, 168, 168, 182, 188, 221, 223, 294, 296, 427, 430, 438, 439, 449, 451, 476, 478, 503, 508], "ζ = 1/2": [30, 30, 33, 33, 39, 39, 47, 47, 53, 53, 60, 60, 68, 68, 78, 78, 84, 84, 90, 90, 95, 95, 101, 101, 107, 107, 110, 110, 117, 117, 122, 122, 133, 133, 139, 139, 150, 150, 156, 156, 160, 160, 167, 167, 184, 184, 223, 223, 294, 294, 428, 428, 440, 440, 449, 449, 479, 479, 505, 505]}, "(0, 0, ζ)": {"ζ = 0": [0, 0, 0, 34, 35, 37, 42, 45, 55, 64, 65, 68, 68, 72, 75, 77, 82, 86, 87, 90, 92, 98, 98, 100, 103, 106, 111, 114, 118, 120, 123, 125, 128, 134, 139, 144, 148, 151, 155, 156, 161, 165, 168, 169, 183, 186, 220, 223, 293, 296, 428, 429, 434, 440, 449, 453, 473, 477, 506, 508], "ζ = 1/4*": [12, 15, 20, 32, 34, 38, 41, 44, 52, 62, 65, 67, 69, 72, 75, 78, 80, 87, 88, 90, 92, 97, 99, 101, 103, 105, 111, 114, 118, 119, 123, 125, 128, 135, 138, 144, 148, 151, 155, 157, 162, 165, 168, 169, 183, 186, 221, 222, 293, 296, 427, 429, 435, 440, 450, 452, 474, 477, 506, 509], "ζ = 1/2": [18, 25, 29, 29, 32, 38, 42, 44, 47, 61, 63, 67, 70, 72, 75, 78, 79, 88, 89, 91, 92, 98, 99, 101, 104, 104, 112, 114, 117, 118, 123, 125, 128, 136, 138, 144, 148, 151, 155, 157, 162, 165, 168, 169, 184, 185, 221, 222, 293, 296, 426, 429, 436, 440, 450, 452, 474, 477, 506, 509]}}, "density_of_states": {"bin_width_cm-1": 40, "percent_of_modes": [9, 17, 23, 19, 9, 3, 0, 3, 0, 0, 7, 6, 4]}, "mean_frequency_cm-1": 172, "mean_frequency_by_element_cm-1": {"Tl": 44, "Er": 93, "P": 379, "Se": 137}, "debye_temperature_of_the_mean_frequency_K": 329, "widest_gap_cm-1": 128, "branch_groups": [{"branches": 44, "range_cm-1": [0, 171], "kinetic_energy_percent": {"Se": 69, "Tl": 14, "Er": 13}}, {"branches": 2, "range_cm-1": [181, 190], "kinetic_energy_percent": {"Se": 81, "P": 16}}, {"branches": 2, "range_cm-1": [220, 223], "kinetic_energy_percent": {"Se": 96}}, {"branches": 2, "range_cm-1": [291, 298], "kinetic_energy_percent": {"P": 58, "Se": 42}}, {"branches": 4, "range_cm-1": [426, 440], "kinetic_energy_percent": {"P": 83, "Se": 16}}, {"branches": 2, "range_cm-1": [449, 459], "kinetic_energy_percent": {"P": 86, "Se": 13}}, {"branches": 2, "range_cm-1": [473, 481], "kinetic_energy_percent": {"P": 89, "Se": 11}}, {"branches": 2, "range_cm-1": [497, 509], "kinetic_energy_percent": {"P": 85, "Se": 15}}], "zero_point_energy_meV_per_atom": 31.9, "vibrational_free_energy_meV_per_atom": {"50 K": 31, "100 K": 25, "200 K": 0, "298 K": -35, "600 K": -183, "1000 K": -440}, "vibrational_entropy_J_per_K_mol_atoms": {"50 K": 6.9, "100 K": 16.3, "200 K": 29.5, "298 K": 38.4, "600 K": 55.0, "1000 K": 67.6}, "isochoric_heat_capacity_J_per_K_mol_atoms": {"50 K": 10.3, "100 K": 16.6, "200 K": 21.2, "298 K": 22.9, "600 K": 24.4, "1000 K": 24.7}, "isochoric_specific_heat_at_298_K_J_per_g_K": 0.253, "mean_on_site_force_constant_N_per_m": {"Tl": 27, "Er": 101, "P": 297, "Se": 120}, "rms_displacement_along_one_axis_at_298_K_Å": {"Tl": 0.162, "Er": 0.104, "P": 0.1, "Se": 0.117}, "rms_displacement_along_one_axis_at_0_K_Å": {"Tl": 0.046, "Er": 0.037, "P": 0.047, "Se": 0.046}, "rms_displacement_by_axis_at_298_K_Å": {"Tl": {"a": 0.165, "b": 0.164, "c": 0.157}, "Er": {"a": 0.102, "b": 0.099, "c": 0.11}, "P": {"a": 0.098, "b": 0.099, "c": 0.103}, "Se": {"a": 0.115, "b": 0.12, "c": 0.117}}}, "ground_state": {"method": "r²SCAN+rVV10", "program": "our DFT code", "energy_above_hull_meV_per_atom": 0, "magnetic_order_without_4f_moments": "none"}, "notes_on_the_results": {"notes": ["For the interpolation, each force constant, apart from the dipoles' part, which is summed by Ewald's method, is shared among its pair's periodic images, with weights that fall as the seventh power of their distance, and the shares are then adjusted to meet Born and Huang's conditions of rotational invariance and zero stress. That leaves the modes at the superlattice's own wavevectors as they were calculated.", "The zone's boundary is listed only where a wave doubles the cell. The softest mode there has 55% of its kinetic energy on Se, 25% on Er and 13% on Tl, and moves the atoms mostly along a.", "The dispersion's lines are in the reciprocal axes of the conventional cell, and run from Γ up to the wave that doubles the primitive cell. A point with * is interpolated, which is least sure for the lowest branches, and can make a real mode imaginary, or an imaginary one real. At ζ = 0 the longitudinal modes have their shift for that direction."]}, "run_times": {"this_property": ["Our DFT code, r²SCAN+rVV10 single point, 271 runs: from 22 s (20 atoms, 64 k-points) to 3.8 min (40 atoms, 32 k-points) on 16 vCPUs, summing to 8.9 h.", "Our DFT code, r²SCAN DFPT permittivity and Born charges with their ground state (20 atoms, 36 k-points, 4×4×4 k-mesh for the field's response in a reduced basis): 11 min on 16 vCPUs (Intel Xeon).", "phonopy, phonon spectrum and thermal properties from given force constants (20 atoms): 10 s on 4 vCPUs (Intel Xeon).", "phonopy, phonon spectrum and thermal properties from given force constants (20 atoms): 33 s on 1 vCPU (Intel Xeon).", "phonopy, phonon density of states from given force constants (20 atoms): 8 s on 1 vCPU (Intel Xeon).", "phonopy, phonon dispersion from given force constants (20 atoms): 1 s on 1 vCPU (Intel Xeon).", "Together these used 145 vCPU-hours."]}}